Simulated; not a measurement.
{"formula": "Mn6O5F7", "space_group": "Amm2", "property": "altermagnetism and spin splitting", "method": {"name": "r²SCAN+U (U = 1.7 eV on Mn)", "program": "dft", "known_error": "Its classing of a given order agreed with a second analysis for all 137 antiferromagnets in our tests, so it is as sure as the calculated order and structure."}, "notes": ["These values belong to the calculated collinear order, which may well not be the real one, and another order would have others.", "The remaining notes are on the crystal's structure and ground state.", "r²SCAN+U can choose the wrong magnetic order, or give one to a crystal that really has none."], "caution": "The crystal's structure or ground state is in some doubt; see the notes after the results.", "structure": {"cell": {"a": 9.193, "b": 7.145, "c": 6.257}, "sites": [["Mn", "2a", 0, 0, 0], ["Mn", "2b", 0.5, 0, 0.471], ["Mn", "4c", 0.1762, 0, 0.4695], ["Mn", "4c", 0.3351, 0, 0.9705], ["O", "2a", 0, 0, 0.2923], ["O", "4c", 0.3355, 0, 0.6689], ["O", "4c", 0.3367, 0, 0.2715], ["F", "2a", 0, 0, 0.6831], ["F", "4e", 0.5, 0.1879, 0.97], ["F", "8f", 0.1644, 0.1894, 0.9776]], "relaxed_in": "r²SCAN+U (U = 1.7 eV on Mn)", "starting_structure": "a calculated one from the Materials Project"}, "values": {"is_altermagnet": false, "largest_spin_moment_within_a_sphere_μB": 3.6}, "ground_state": {"method": "r²SCAN+U", "program": "dft", "energy_above_hull_meV_per_atom": 38, "magnetic_order": "antiferromagnetic", "kind_of_order_is_decided_in_this_method": false}, "notes_on_the_results": {"notes": ["In the calculated order, spins are parallel out to 3.69 Å, and opposed in all of the Mn3–Mn4 pairs at 3.86 Å and in all of the Mn2–Mn4 pairs at 3.88 Å. An element's sites are numbered as they come in the structure. The real crystal's pattern can be another.", "It isn't an altermagnet, since a translation takes one spin's atoms to the other's, which makes the two spins' bands the same at every k-point. None of the orders that were searched is one.", "The remaining notes are on the crystal's structure and ground state.", "The magnetic order is undecided, since the lowest states are too close to rank with confidence.", "The crystal comes out as a metal with its U, which suits insulators: a U favours moments, and an order of charges or orbitals that would open a gap can be missed."]}}